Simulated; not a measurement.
{"formula": "Ca8Al3", "space_group": "P-1", "property": "plasma frequency and Fermi velocity", "method": {"name": "r²SCAN", "program": "The DFT code and BoltzTraP2 26.3.1", "known_error": "In our tests on 28 metals, its plasma frequencies missed the measured ones by 13% in the median and were mostly too high, most of all in the magnets Fe and FeSn, at 1.7 and 2.6 times the measured."}, "notes": ["BoltzTraP2 interpolated the bands from 1262 irreducible k-points. The sums over the Fermi surface are at 300 K, without spin–orbit coupling. The plasma frequency is Drude's, unscreened. All electrons are taken to have one mean free path λ, which isn't calculated. Correlations that make electrons heavier are left out.", "These are the figures of the magnetic order that is given, and can change much with that order."], "caution": "The crystal's structure or ground state is in some doubt; see the notes after the results.", "structure": {"cell": {"a": 9.463, "b": 9.54, "c": 9.608, "alpha": 99.04, "beta": 100.94, "gamma": 119.75}, "sites": [["Ca", "2i", 0.033, 0.702, 0.1494], ["Ca", "2i", 0.0439, 0.7102, 0.7969], ["Ca", "2i", 0.1677, 0.122, 0.3901], ["Ca", "2i", 0.2018, 0.4974, 0.6107], ["Ca", "2i", 0.2742, 0.152, 0.8004], ["Ca", "2i", 0.3793, 0.4006, 0.149], ["Ca", "2i", 0.4206, 0.7687, 0.3937], ["Ca", "2i", 0.4622, 0.0612, 0.1707], ["Al", "1a", 0, 0, 0], ["Al", "1h", 0.5, 0.5, 0.5], ["Al", "2i", 0.1762, 0.8403, 0.5262], ["Al", "2i", 0.3267, 0.6623, 0.9998]], "relaxed_in": "r²SCAN", "starting_structure": "a calculated one from the Materials Project"}, "values": {"plasma_frequency_eV": 1.72, "rms_fermi_velocity_1e5_m_per_s": 3.24, "resistivity_times_mean_free_path_1e-16_ohm_m2": 57.1, "lowest_plasma_frequency_eV": 1.65, "highest_plasma_frequency_eV": 1.78, "resistivity_times_mean_free_path_along_best_axis_1e-16_ohm_m2": 51.7, "resistivity_times_mean_free_path_along_worst_axis_1e-16_ohm_m2": 62.8, "spin_polarisation_of_current_percent": 0}, "ground_state": {"method": "r²SCAN", "program": "dft", "energy_above_hull_meV_per_atom": 0, "magnetic_order": "ferromagnetic", "kind_of_order_is_decided_in_this_method": false}, "notes_on_the_results": {"notes": ["The plasma frequency is 1.78 eV at 29° from the normal to the ac plane, 1.74 at 38° from a and 1.65 at 28° from the normal to the ab plane, with a root mean square of 1.72.", "The resistivity times λ is 51.7 × 10⁻¹⁶ Ω m² at 33° from the normal to the ac plane, 57.8 at 34° from a and 62.8 at 30° from the normal to the ab plane, with a harmonic mean of 57.1.", "The mean plasma frequency is 1.22 eV for the majority spin and 1.22 eV for the minority spin, which add in squares. In these sums the two spins have 0.24 and 0.11 states per eV and atom, with root-mean-square velocities of 2.76 and 4.09 × 10⁵ m/s. With one relaxation time, the current's spin polarisation is 0%.", "The remaining notes are on the crystal's structure and ground state.", "DFT often gives a metal weak moments that the real one lacks, so this one's may not be real."]}, "run_times": {"this_property": ["r²SCAN single point with band energies, 8 runs (22 atoms, 150 k-points, spin-polarised): from 2.4 min (bands at 170 k-points) to 4.4 min (bands at 631 k-points) on 16 vCPUs (AMD EPYC), summing to 29 min.", "BoltzTraP2, band interpolation and Boltzmann transport, 4 runs (22 atoms): from 3 s (16 bands, 63 irreducible k-points) to 7 s (18 bands, 1,262 irreducible k-points) on 4 vCPUs, summing to 19 s.", "Together these used 7.8 vCPU-hours."]}}